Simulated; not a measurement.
{"formula": "Hg4TeSeS2", "space_group": "I-42m", "property": "surface energy and work function", "of": {"face": "(0 0 1)", "terminations": ["half a plane of Hg, with 2 S at 1.40 Å beneath it as cut", "half a plane of Hg, with TeSe at 1.65 Å beneath it as cut"]}, "method": {"name": "r²SCAN+rVV10 on a slab", "program": "dft", "known_error": "In our r²SCAN tests, work functions were 0.2 eV too low on average and up to 0.7 (37 faces of 16 crystals), and five elements' mean surface energies within 21% of measurement; compounds' are untested."}, "notes": ["The surface stress is rough: in our test on one face of a metal, it went from 0.8 to 1.9 N/m with the mesh and the thickness.", "The cut leaves half of one plane on each side, and a face that ends in a whole plane can have very different values.", "The cut breaks 5.3 Hg–S (2.58 Å), 2.7 Hg–Se (2.66 Å) and 2.7 Hg–Te (2.79 Å) bonds per nm², for the two new faces together.", "The slab's two sides differ, so its energy and stress are their means, and any pair of numbers is in the order of the terminations.", "The slab is bare and stoichiometric. A learned potential (PET-OMat) chose its cut and starting positions, from which r²SCAN+rVV10 relaxed it, with its middle held. A reconstruction may have been missed, and no other thickness was tried.", "The values leave out spin–orbit coupling."], "caution": "Some of these results are doubtful; see the notes after them.", "values": {"mean_surface_energy_J_per_m2": 0.25, "work_function_eV": null, "mean_tensile_surface_stress_averaged_over_directions_N_per_m": 0.2, "outer_atoms_move_out_from_slab_middle_A": [{"Hg": -1.17}, {"Hg": -1.42}]}, "structure": {"cell": {"a": 6.117, "c": 12.222}, "sites": [["Hg", "8i", 0.2406, 0.2406, 0.3649], ["Te", "2a", 0, 0, 0], ["Se", "2b", 0, 0, 0.5], ["S", "4d", 0, 0.5, 0.25]], "relaxed_in": "r²SCAN+rVV10", "starting_structure": "a calculated one from the Alexandria database", "slab": {"atoms": 24, "thickness_A": 18.3, "surface_cell": {"a": 6.12, "b": 6.12, "gamma": 90.0}}}, "ground_state": {"method": "r²SCAN+rVV10", "program": "dft", "energy_above_hull_meV_per_atom": 45, "magnetic_order": "none"}, "notes_on_the_results": {"notes": ["The crystal has next to no gap, but the slab has one of 0.44 eV, and its Fermi level is taken at the middle of that. So its levels are unreliable, and aren't given as values.", "Relaxing moves Hg atoms by up to 1.4 Å, so the values are of a face that has rearranged, and may no longer end as it was cut.", "The atoms of so soft a crystal can stay where the learned potential left them, with forces under the limit, so the outer atoms' moves are unsure.", "The remaining notes are on the crystal's structure and ground state.", "The ground state's bands, in r²SCAN+rVV10, touch or overlap only slightly, and that functional can close a real gap."]}, "run_times": {"this_property": ["The learned potential PET-OMat, first guess at the structure, which DFT may not use (8 atoms): 10 s on 4 vCPUs (AMD EPYC).", "The learned potential PET-OMat, screening and relaxations of candidate slabs, 3 runs (at most 112 atoms): from 41 s (1 face) to 4.5 min (13 faces) on 16 vCPUs (Intel Xeon), summing to 6.8 min.", "r²SCAN+rVV10 relaxation in a fixed cell, 5 runs (cell with vacuum): from 60 s (24 atoms, 25 k-points, 6 steps) to 5.3 min (48 atoms, 20 k-points, 8 steps) on 16 vCPUs (AMD EPYC), summing to 15 min.", "r²SCAN+rVV10 single point, 9 runs: from 37 s (8 atoms, 960 k-points) to 3.1 min (48 atoms, 40 k-points, cell with vacuum) on 16 vCPUs (AMD EPYC), summing to 16 min.", "r²SCAN+rVV10 single point with band energies, 4 runs (cell with vacuum): from 84 s (24 atoms, 81 k-points, bands at 13 k-points) to 4.0 min (48 atoms, 36 k-points, bands at 14 k-points) on 16 vCPUs (AMD EPYC), summing to 11 min.", "Together these used 13 vCPU-hours.", "These runs were for 5 cuts of its faces together."]}}